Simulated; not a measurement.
{"formula": "Pd5Au4Zn", "space_group": "P4/mmm", "property": "orbital make-up of the electronic states", "method": {"name": "r²SCAN, with Löwdin's projections of the states", "program": "our DFT code", "known_error": "In our tests on 61 crystals, our DFT code and VASP agreed within 0.05 eV on a centre and 1 point on a share nine times in ten, but another choice of orbitals often changes a share by 10 to 60% of itself, and typically moves a centre by 0.1 eV, or by 0.3 for an early metal's d and 0.7 for a metal's p."}, "notes": ["Our DFT code projects the states on free atoms' orbitals, made orthogonal by Löwdin's method, and our own script averages over energy, so counts and shares are approximate.", "A shell's centre is the mean energy of the middle 80% of its filled states, over all its element's atoms, and its marks are the means around their 10% and 90% points. Its count includes its share of the bonds, so a formally empty shell has one too.", "In our tests against measurement (in arXiv:1505.05245 and arXiv:2007.11150), r²SCAN put the d states of Zn and Cd 1.6 to 3.2 eV too high.", "Energies are from the Fermi level, and states are counted down to −12 eV, or −17 for Zn 3d. A shell may have gaps between its marks, so its centre is a mean and needn't be a level. Weight in a distant band can pull a mark far out, and the centre too.", "Densities of states are of both spins, and are converged to about 5%, except beside narrow peaks and in dips. Those at the Fermi level are averaged over about 0.1 eV, so beside a steep edge they take in its tail.", "The rest of the states lies in shells that aren't named, such as most elements' outer s, or in no orbital, as between the atoms. Most metals' empty p shells aren't projected on, so their neighbours' counts and shares take in part of that weight.", "These states are calculated without spin–orbit coupling, which would split Au 5d."], "values": {"filled_shells": {"Pd 4d": {"electrons_per_atom": 9.5, "centre_eV": -2.25, "lower_mark_eV": -4.8, "upper_mark_eV": -0.6}, "Au 5d": {"electrons_per_atom": 9.7, "centre_eV": -3.93, "lower_mark_eV": -5.5, "upper_mark_eV": -1.4}, "Zn 3d": {"electrons_per_atom": 10.0, "centre_eV": -7.18, "lower_mark_eV": -7.5, "upper_mark_eV": -6.3}}, "states_at_the_fermi_level_per_eV_per_atom": 0.4, "mean_states_per_eV_per_atom_in_ranges_from_the_fermi_level": {"−1.5 to 0 eV": 1.49, "−0.3 to 0 eV": 0.66, "0 to 0.3 eV": 0.32, "0 to 1.5 eV": 0.27}, "shares_at_the_fermi_level_percent": {"Pd 4d": 57, "Au 5d": 14, "the rest": 29}, "states_at_the_fermi_level_per_eV_per_atom_of_its_element": {"Pd 4d": 0.45, "Au 5d": 0.14, "Zn 3d": 0.006}}, "structure": {"cell": {"a": 2.9, "c": 18.695}, "sites": [["Pd", "1a", 0, 0, 0], ["Pd", "2g", 0, 0, 0.2071], ["Pd", "2g", 0, 0, 0.4159], ["Au", "2h", 0.5, 0.5, 0.1035], ["Au", "2h", 0.5, 0.5, 0.31], ["Zn", "1d", 0.5, 0.5, 0.5]], "relaxed_in": "r²SCAN", "starting_structure": "a calculated one from the Alexandria database"}, "ground_state": {"method": "r²SCAN", "program": "our DFT code", "energy_above_hull_meV_per_atom": 9, "magnetic_order": "none"}, "notes_on_the_results": {"notes": ["Within 1.5 eV of the Fermi level the density of states, per eV and atom and averaged over about 0.1 eV, is highest (2.17) at −1.40 eV. Within 1.5 eV of the Fermi level it is lowest (0.24) at +1.25 eV."]}, "run_times": {"this_property": ["Our DFT code, r²SCAN single point with density of states (10 atoms, 432 k-points, 2,116-point k-mesh for the density of states): 23 s on 16 vCPUs (AMD EPYC)."]}}